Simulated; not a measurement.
{"formula": "RhSb3", "space_group": "Im-3", "property": "the elastic constants, and the bulk, shear and Young's moduli, in a hybrid", "method": {"name": "small strains in a hybrid, starting from the crystal as relaxed in r²SCANh", "program": "dft", "run_in": "r²SCANh", "as_run": ["The DFT code strained the relaxed crystal in r²SCANh. Its stresses are corrected for a coarse k-mesh by runs of r²SCAN. r²SCAN has next to no gap there, so that correction is rough. With unscreened exchange a metal's shear constants may be further off."], "in_general": "The crystal is strained slightly along each independent direction, in the hybrid that relaxed it and its own magnetic order. Each cell's atoms are relaxed on a coarse k-mesh, and r²SCAN's change of stress on a fine one corrects for that, except in a magnetic or correlated insulator, or where a strain nearly closes r²SCAN's gap. The moduli are Hill's means at 0 K. The DFT code relaxes the crystal and each strained cell's atoms, and gives the stresses. Our own scripts combine them and fit the constants.", "caveats": ["Those differ slightly, which adds to the error of any difference between the runs, and can by itself fail a check."]}, "caution": "Some of these results are doubtful; see the notes after them.", "values": {"bulk_modulus_in_GPa": 101, "shear_modulus_in_GPa": 64, "Young's_modulus_in_GPa": 158}, "structure": {"cell": {"a": 9.272}, "sites": [["Rh", "8c", 0.25, 0.25, 0.25], ["Sb", "24g", 0, 0.1541, 0.3398]], "relaxed_in": "r²SCANh", "starting_structure": "a measured one from the Crystallography Open Database"}, "notes_on_the_results": {"notes": ["The DFT code strained the relaxed crystal in r²SCANh. Its stresses are corrected for a coarse k-mesh by runs of r²SCAN. r²SCAN has next to no gap there, so that correction is rough. With unscreened exchange a metal's shear constants may be further off.", "Elastic constants in GPa (atoms relaxed under strains of about 2%): C₁₁ = 203, C₁₂ = 50.0, C₄₄ = 56.6.", "A polycrystal, by Hill's mean: bulk modulus 101 GPa, shear modulus 63.9 GPa, Young's modulus 158 GPa, Poisson's ratio 0.24.", "With 27 k-points on the coarse mesh in place of 8, the bulk and shear moduli are 102 and 63.8 GPa, and single strains' stiffnesses move by up to 2%.", "Held at the hybrid's lattice and not its own, and with its atoms relaxed, r²SCAN gives a bulk modulus of 104 GPa and a shear modulus of 61.0 GPa."], "on_the_method": {"caveats": ["With 27 k-points on the coarse mesh in place of 8, the bulk and shear moduli are 102 and 63.8 GPa, and single strains' stiffnesses move by up to 2%."]}}, "run_times": {"this_calculation": ["r²SCAN relaxation in a fixed cell for the elastic constants, 3 runs (16 atoms, 7×7×7 k-mesh): from 17 s (3 steps) to 1.7 min (5 steps) on 16 vCPUs (AMD EPYC), summing to 3.6 min.", "r²SCANh relaxation in a fixed cell for the elastic constants (16 atoms, 2×2×2 k-mesh, 5 steps): 5.7 min on 16 vCPUs (Intel Xeon).", "r²SCANh relaxation in a fixed cell for the elastic constants (16 atoms, 2×2×2 k-mesh, 4 steps): 15 s on 16 vCPUs (AMD EPYC).", "r²SCAN single point for the elastic constants, 4 runs (16 atoms): from 11 s (2×2×2 k-mesh) to 17 s (3×3×3 k-mesh) on 4 vCPUs, summing to 57 s.", "r²SCAN single point for the elastic constants, 2 runs (16 atoms, 7×7×7 k-mesh): 37 to 39 s each on 16 vCPUs (Intel Xeon).", "r²SCANh single point for the elastic constants (16 atoms, 3×3×3 k-mesh): 2.3 min on 16 vCPUs (Intel Xeon).", "r²SCANh single point for the elastic constants (16 atoms, 3×3×3 k-mesh): 34 s on 16 vCPUs (AMD EPYC).", "Together these used 3.7 vCPU-hours."]}}